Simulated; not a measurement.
{"formula": "BaSe", "space_group": "Fm-3m", "property": "surface energy and band edges", "of": {"face": "(1 1 0)", "termination": "half a plane of BaSe, with BaSe at 2.34 Å beneath it as cut"}, "method": {"name": "r²SCAN+rVV10 on a slab, with HSE06 for the band edges that are marked so", "program": "dft", "known_error": "In our tests on ten faces, ionisation energies were on average 0.4 eV off in HSE06 and 0.8 in r²SCAN, and up to 1.1 and 1.7 too low (MgO), and seven faces' affinities 0.3 and 0.4 eV off on average, and up to 0.9 and 1.2; the surface energy is untested."}, "notes": ["The band edges are the crystal's own, and leave out the face's states in the gap.", "The cut leaves half of one plane on each side, and a face that ends in a whole plane can have very different values.", "The cut breaks 13.0 Ba–Se (3.30 Å) bonds per nm², for the two new faces together.", "The slab is bare and stoichiometric. A learned potential (PET-OMat) chose its cut and starting positions, from which r²SCAN+rVV10 relaxed it, with its middle held. A reconstruction may have been missed.", "The remaining notes are on the crystal's structure and ground state.", "The gap in r²SCAN+rVV10 is typically 20 to 30% too narrow, by our tests."], "values": {"surface_energy_J_per_m2": 0.65, "ionisation_energy_eV": 4.63, "electron_affinity_eV": 2.33, "ionisation_energy_hse06_eV": 4.92, "electron_affinity_hse06_eV": 2.11, "gap_at_face_eV": 2.15, "filled_surface_states_above_valence_top_eV": 0.16, "tensile_surface_stress_averaged_over_directions_N_per_m": 0.3, "outer_atoms_move_out_from_slab_middle_A": {"Ba": -0.2, "Se": -0.13}}, "measured": ["Measured on BaSe (cubic, Fm-3m): electron affinity 0.95 eV (298 K).", "Measured on BaSe (cubic, Fm-3m): ionisation energy 4.7 eV (298 K, photoelectric threshold)."], "structure": {"cell": {"a": 6.609}, "sites": [["Ba", "4a", 0, 0, 0], ["Se", "4b", 0.5, 0.5, 0.5]], "relaxed_in": "r²SCAN+rVV10", "starting_structure": "a measured one from the Crystallography Open Database", "slab": {"atoms": 40, "thickness_A": 23.4, "surface_cell": {"a": 6.61, "b": 9.35, "gamma": 90.0}}}, "ground_state": {"method": "r²SCAN+rVV10", "program": "dft", "energy_above_hull_meV_per_atom": 0, "magnetic_order": "none"}, "notes_on_the_results": {"notes": ["Another cut of this face gives 0.79 J/m²."]}, "run_times": {"this_property": ["The learned potential PET-OMat, first guess at the structure, which DFT may not use (2 atoms): 13 s on 4 vCPUs (AMD EPYC).", "The learned potential PET-OMat, screening and relaxations of candidate slabs, 3 runs (at most 128 atoms): from 27 s (1 face) to 45 s (8 faces) on 16 vCPUs (AMD EPYC), summing to 1.7 min.", "r²SCAN+rVV10 relaxation in a fixed cell (10 atoms, 16 k-points, cell with vacuum, 4 steps): 18 s on 4 vCPUs (AMD EPYC).", "r²SCAN+rVV10 relaxation in a fixed cell, 9 runs (cell with vacuum): from 9 s (14 atoms, 16 k-points, 2 steps) to 72 s (60 atoms, 6 k-points, 4 steps) on 16 vCPUs (AMD EPYC), summing to 4.6 min.", "r²SCAN+rVV10 single point, 13 runs: from 6 s (2 atoms, 200 k-points) to 38 s (28 atoms, 4 k-points, cell with vacuum) on 4 vCPUs (AMD EPYC), summing to 3.6 min.", "r²SCAN+rVV10 single point, 7 runs (cell with vacuum): from 13 s (44 atoms, 2 k-points) to 60 s (60 atoms, 8 k-points) on 16 vCPUs (AMD EPYC), summing to 3.4 min.", "r²SCAN+rVV10 single point with band energies, 5 runs (cell with vacuum): from 18 s (14 atoms, 25 k-points, bands at 17 k-points) to 2.2 min (60 atoms, 8 k-points, bands at 14 k-points) on 16 vCPUs (AMD EPYC), summing to 4.4 min.", "r²SCAN+rVV10 single point with band energies (2 atoms, 5×5×5 k-mesh, bands at 1 k-point): 5 s on 4 vCPUs (AMD EPYC).", "HSE06 single point with band energies (2 atoms, 5×5×5 k-mesh, bands at 2 k-points): 8 s on 16 vCPUs (Intel Xeon).", "HSE06 single point, 4 runs (cell with vacuum): from 34 s (10 atoms, 9 k-points) to 11 min (28 atoms, 4 k-points) on 16 vCPUs (AMD EPYC), summing to 20 min.", "HSE06 single point (44 atoms, 2 k-points, cell with vacuum): 14 min on 32 vCPUs (AMD EPYC).", "Together these used 17 vCPU-hours.", "These runs were for 5 cuts of its faces together."]}}